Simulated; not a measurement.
{"subject": "A step of wet etching: the Si–N bond of SiF₂–NH in the ring SiF₂NH(SiH₂NH), attacked in water by H₃PO₄, with 3 further water molecules", "context": "The cluster is a free molecule that stands for one site of silicon nitride, with no lattice to hold it. The etchant is met in hot phosphoric acid. Clusters and etchants are crossed systematically, so this needn't be a workable etch, and one step's rate isn't a film's etch rate.", "cluster_smiles": "F[Si:1]1(F)N[SiH2][NH:2]1", "etchant_smiles": "[OH:3]P(O)(O)=O", "numbered_atoms": "1 is the centre, 2 leaves it, and 3 or an atom like it attacks. Protons on N, O, S and halogens are free to move, so the names are of the starting forms.", "total_charge": 0, "method": {"search": "A learned potential (OrbMol-v2), with a correction for the solvent that we fitted to DFT, searched at random for the complexes, intermediates and saddles, with protons passing directly or by way of the other molecules. It kept only paths on which the named etchant breaks the named bond, though a water may bind the centre too, and which leave the cluster's other bonds whole. So an attack by another of the molecules, on another bond or on a capping group may be faster. Most of that search ran on a quicker network that we taught to copy the potential, which then refined the lowest. All structures are closed shells, so no path by way of radicals, or of the solid's own electrons and holes, was searched.", "structures_and_vibrations": "B3LYP-D4 in PySCF, in a C-PCM continuum of water with SMD's radii (but at least 2 Å for metals), then converged the lowest candidates, followed each saddle downhill to both its ends by relaxations in short steps, and gave the vibrations, by differences of its forces. Its basis is def2-SVP on H to F, and def2-TZVP on heavier atoms without the main groups' f functions, with diffuse functions on N, chalcogens and halogens. Every structure, vibration and energy here is from DFT or beyond. ", "energies": "Final energies are single points by PySCF, in the def2-TZVPD basis with density fitting, in SMD's continuum of water at 25 °C, with SMD18's radii for Br and I and at least 2 Å for each metal. Elements past Kr have def2's scalar-relativistic core potentials, and there is no other relativity, no spin–orbit coupling and no counterpoise correction. The second continuum is C-PCM, with 1.2 times the van der Waals radii (1.32 Å for H, and at least 2.4 Å for metals) and no surface tensions. The values in a vacuum are on the same structures. There most ions with two or more negative charges don't bind their last electrons, which only the basis holds in. CCSD(T) is a composite estimate of its basis limit in a vacuum, with ωB97M-V's solvation energy added: Hartree–Fock in quadruple zeta, MP2's correlation extrapolated from triple and quadruple zeta (both by PySCF), and Psi4's DLPNO-CCSD(T) less its local MP2 in triple zeta, with its normal cut-offs, but for a tight one on pairs and looser ones on triples. The bases are jun-cc-pV(n+d)Z for H, B to F and Al to Cl, cc-pwCVnZ for the d block, and aug-cc-pwCVnZ less its highest diffuse shell for the heavier p block, with core potentials from Cu on. The d block's outer cores and the heavier p block's d shells are correlated, and other cores are frozen. On 14 small reactions of ours, the local approximation was 0.014 eV (0.6% of their mean size) from canonical CCSD(T) on average, and at most 0.04 eV (3%), and bound every complex a little too weakly.", "charges_and_bond_orders": "Charges, Wiberg's bond orders (both in intrinsic atomic orbitals) and frontier levels are ωB97M-V's in SMD. Atoms are numbered by their lines in that point's own structure, and angles are in degrees.", "free_energies": "A free energy adds to each method's energy the zero-point and thermal terms of a rigid rotor and harmonic oscillator, with Grimme's free-rotor entropy for soft modes, at 1 mol/L. Each state is the lowest arrangement that was found for it, with no symmetry number or entropy of conformers, so values are for one bond. Changes of conformer and of hydrogen bonds, the moves of protons away from an intermediate's centre or within the reactants' and products' complexes, and a metal's uptake of water are all taken to be fast.", "barriers_and_rates": "The barrier is the largest rise in free energy along the path, from the separate reactants, their complex, or any intermediate that is reached before that rise's top. B3LYP-D4, with estimated thermal terms, judges which minima off the path are so reached. But where such a minimum seemed deep enough to raise the barrier, and its way in lay within about 30 kJ/mol of that top, ωB97M-V at 25 °C settles it for all methods. Every method's barrier is along the path that is lowest by ωB97M-V, which needn't be its own lowest. Rates are Eyring's, with no tunnelling or recrossing. The continuum is that of pure water at 25 °C at every temperature, which is a rough stand-in for a hot or concentrated bath, and its own entropy is counted in the energy. Bringing molecules together costs a gas's entropy here, so a barrier from the separate reactants probably grows too fast with temperature, by roughly 15 kJ/mol in 100 K, and these rates give no reliable activation energy."}, "known_errors": "These calculations missed their check against measurements, in every method. On 31 measured rates of molecules in water, ωB97M-V's barriers are 13 kJ/mol (17%) off on average, which is over a hundredfold in rate. It orders 49 of 53 clearly different pairs of molecules' rates rightly, but its differences are about as far off as the measured ones are large. Against 19 etch rates of Si, Ge and their compounds, each taken as one site's barrier, it's 27 kJ/mol (30%) off, and orders only 16 of 21 clear pairs rightly, so it doesn't predict selectivities. Its 22 activation energies are 30 kJ/mol (51%) too low on average. No molecule tested an oxidation, fluoride's attack on Si, or any bond of Si or Ge but Si–O, and nothing tested HfO₂, ZrO₂, a low-k film or any III–V compound but AlN. For Si–N bonds, ωB97M-V's barriers are 38 kJ/mol (40%) too low on average against six etch rates of silicon nitride, and they wrongly make it faster than silica in dilute HF. In our own tests, three new searches in place of the one, with an earlier and less thorough way of following them up, moved 102 barriers by 4 kJ/mol (6%) on average, 13 of them by over 10, and by at most 26. Converging and vibrating the structures again in a triple-zeta basis on every atom moved 21 smaller cases' barriers by 1.2 kJ/mol (1.4%) on average, and by at most 4. The forces leave out the grid's response. Adding it, on a finer grid, moved 34 structures' free energies by 0.3 kJ/mol on average (0.4% of a typical barrier), and by at most 3.", "separate_reactants": {"about": "The zero of every level is the cluster alone at 1 mol/L, and the etchant together with its waters at 1 mol/L, each in the continuum.", "cluster": {"centre": "Si2", "centre's_charge": 1.96, "centre's_neighbours": [{"atoms": "Si2–N6", "group": "NH(Si), which leaves", "length_ang": 1.693, "bond_order": 0.81, "charge": -1.22, "hydrogen_bonds_accepted": 0}, {"atoms": "Si2–F1", "group": "F", "length_ang": 1.607, "bond_order": 0.64, "charge": -0.57, "hydrogen_bonds_accepted": 0, "angle_from_the_leaving_atom": 117}, {"atoms": "Si2–F3", "group": "F", "length_ang": 1.607, "bond_order": 0.64, "charge": -0.57, "hydrogen_bonds_accepted": 0, "angle_from_the_leaving_atom": 117}, {"atoms": "Si2–N4", "group": "NH(Si)", "length_ang": 1.693, "bond_order": 0.81, "charge": -1.22, "hydrogen_bonds_accepted": 0, "angle_from_the_leaving_atom": 89}], "highest_filled_eV": -9.941, "lowest_empty_eV": 0.866}, "etchant_with_its_waters": {"molecules": "H₃PO₄ + 3 H₂O", "highest_filled_eV": -11.023, "imaginary_modes_counted_as_real_per_cm": ["14i"]}}, "mechanism": "associative: the centre takes a new group, and the bond breaks afterwards", "lowest_path_found": [{"point": "the reactants' complex", "molecules": "Si₂H₄N₂F₂ + H₃PO₄ + 3 H₂O", "free_energy_at_25_C_kJ_per_mol": {"ωB97M-V": 30.3, "PBE0-D3(BJ)": 24.1, "r²SCAN-D4": 22.5, "LC-ωPBE-D3(BJ)": 30.7, "ωB97M-V in C-PCM": 27.8}, "energy_without_thermal_terms_by_ωB97M-V_kJ_per_mol": -29.0, "centre": "Si2", "centre's_charge": 1.96, "centre's_neighbours": [{"atoms": "Si2–N6", "group": "NH(Si), which leaves", "length_ang": 1.717, "bond_order": 0.76, "charge": -1.19, "hydrogen_bonds_accepted": 1}, {"atoms": "Si2–F1", "group": "F", "length_ang": 1.599, "bond_order": 0.65, "charge": -0.56, "hydrogen_bonds_accepted": 0, "angle_from_the_leaving_atom": 115}, {"atoms": "Si2–F3", "group": "F", "length_ang": 1.606, "bond_order": 0.63, "charge": -0.56, "hydrogen_bonds_accepted": 1, "angle_from_the_leaving_atom": 116}, {"atoms": "Si2–N4", "group": "NH(Si)", "length_ang": 1.688, "bond_order": 0.84, "charge": -1.21, "hydrogen_bonds_accepted": 0, "angle_from_the_leaving_atom": 90}]}, {"point": "held point 1", "what": "No lower saddle was found for this part, in which Si2–O13 forms. In its place this is the structure relaxed with Si2–O13 held apart, from which DFT falls to the bonded side when it's let go.", "force_left_on_that_bond_eV_per_ang": 0.05, "free_energy_at_25_C_kJ_per_mol": {"ωB97M-V": 34.3, "PBE0-D3(BJ)": 30.4, "r²SCAN-D4": 29.1, "LC-ωPBE-D3(BJ)": 32.2, "ωB97M-V in C-PCM": 35.8}, "energy_without_thermal_terms_by_ωB97M-V_kJ_per_mol": -18.3, "centre": "Si2", "centre's_charge": 1.95, "centre's_neighbours": [{"atoms": "Si2–N6", "group": "NH(Si), which leaves", "length_ang": 1.718, "bond_order": 0.76, "charge": -1.19, "hydrogen_bonds_accepted": 1}, {"atoms": "Si2–F1", "group": "F", "length_ang": 1.595, "bond_order": 0.66, "charge": -0.56, "hydrogen_bonds_accepted": 0, "angle_from_the_leaving_atom": 118}, {"atoms": "Si2–F3", "group": "F", "length_ang": 1.599, "bond_order": 0.66, "charge": -0.56, "hydrogen_bonds_accepted": 0, "angle_from_the_leaving_atom": 116}, {"atoms": "Si2–N4", "group": "NH(Si)", "length_ang": 1.703, "bond_order": 0.8, "charge": -1.2, "hydrogen_bonds_accepted": 1, "angle_from_the_leaving_atom": 89}, {"atoms": "Si2–O13", "group": "OH₂", "length_ang": 3.368, "bond_order": 0, "charge": -0.83, "hydrogen_bonds_accepted": 0, "angle_from_the_leaving_atom": 71}], "other_imaginary_modes_counted_as_real_per_cm": ["71i"]}, {"point": "intermediate 1", "what": "an adduct", "molecules": "Si₂H₆N₂OF₂ + H₃PO₄ + 2 H₂O", "free_energy_at_25_C_kJ_per_mol": {"ωB97M-V": 25.1, "PBE0-D3(BJ)": 19.6, "r²SCAN-D4": 15.3, "LC-ωPBE-D3(BJ)": 22.7, "ωB97M-V in C-PCM": 21.7}, "energy_without_thermal_terms_by_ωB97M-V_kJ_per_mol": -34.6, "centre": "Si2", "centre's_charge": 1.89, "centre's_neighbours": [{"atoms": "Si2–N6", "group": "NH(Si), which leaves", "length_ang": 1.768, "bond_order": 0.7, "charge": -1.17, "hydrogen_bonds_accepted": 1}, {"atoms": "Si2–F1", "group": "F", "length_ang": 1.647, "bond_order": 0.57, "charge": -0.58, "hydrogen_bonds_accepted": 1, "angle_from_the_leaving_atom": 123}, {"atoms": "Si2–F3", "group": "F", "length_ang": 1.632, "bond_order": 0.6, "charge": -0.59, "hydrogen_bonds_accepted": 0, "angle_from_the_leaving_atom": 129}, {"atoms": "Si2–N4", "group": "NH(Si)", "length_ang": 1.763, "bond_order": 0.71, "charge": -1.2, "hydrogen_bonds_accepted": 0, "angle_from_the_leaving_atom": 84}, {"atoms": "Si2–O13", "group": "OH₂", "length_ang": 1.943, "bond_order": 0.38, "charge": -0.7, "hydrogen_bonds_accepted": 0, "angle_from_the_leaving_atom": 86}], "imaginary_modes_counted_as_real_per_cm": ["8i"]}, {"point": "saddle 1", "what": "Between the two ends of its descents, H21 moves from O10 to N6 and H24 moves from O13 to O11.", "unstable_mode_per_cm": "871i", "that_mode_mostly_changes": ["N6–H21", "O10–H21"], "free_energy_at_25_C_kJ_per_mol": {"ωB97M-V": 33.1, "PBE0-D3(BJ)": 21.6, "r²SCAN-D4": 14.3, "LC-ωPBE-D3(BJ)": 26.5, "ωB97M-V in C-PCM": 29.3}, "energy_without_thermal_terms_by_ωB97M-V_kJ_per_mol": -25.4, "centre": "Si2", "centre's_charge": 1.91, "centre's_neighbours": [{"atoms": "Si2–N6", "group": "NH(Si), which leaves", "length_ang": 1.806, "bond_order": 0.63, "charge": -1.1, "hydrogen_bonds_accepted": 1}, {"atoms": "Si2–F1", "group": "F", "length_ang": 1.627, "bond_order": 0.61, "charge": -0.59, "hydrogen_bonds_accepted": 0, "angle_from_the_leaving_atom": 119}, {"atoms": "Si2–F3", "group": "F", "length_ang": 1.628, "bond_order": 0.61, "charge": -0.59, "hydrogen_bonds_accepted": 0, "angle_from_the_leaving_atom": 130}, {"atoms": "Si2–N4", "group": "NH(Si)", "length_ang": 1.782, "bond_order": 0.68, "charge": -1.19, "hydrogen_bonds_accepted": 1, "angle_from_the_leaving_atom": 83}, {"atoms": "Si2–O13", "group": "OH₂", "length_ang": 1.898, "bond_order": 0.41, "charge": -0.7, "hydrogen_bonds_accepted": 0, "angle_from_the_leaving_atom": 86}], "other_changing_bonds": [{"atoms": "N6–H21", "length_ang": 1.34, "bond_order": 0.37}, {"atoms": "O10–H21", "length_ang": 1.172, "bond_order": 0.46}, {"atoms": "O11–H24", "length_ang": 1.499, "bond_order": 0.2}, {"atoms": "O13–H24", "length_ang": 1.034, "bond_order": 0.63}]}, {"point": "intermediate 2", "what": "an adduct", "molecules": "Si₂H₆N₂OF₂ + H₃PO₄ + 2 H₂O", "free_energy_at_25_C_kJ_per_mol": {"ωB97M-V": -58.4, "PBE0-D3(BJ)": -59.0, "r²SCAN-D4": -66.4, "LC-ωPBE-D3(BJ)": -60.6, "ωB97M-V in C-PCM": -56.7}, "energy_without_thermal_terms_by_ωB97M-V_kJ_per_mol": -131.5, "centre": "Si2", "centre's_charge": 1.91, "centre's_neighbours": [{"atoms": "Si2–N6", "group": "NH₂(Si), which leaves", "length_ang": 2.069, "bond_order": 0.37, "charge": -0.96, "hydrogen_bonds_accepted": 0}, {"atoms": "Si2–F1", "group": "F", "length_ang": 1.628, "bond_order": 0.6, "charge": -0.59, "hydrogen_bonds_accepted": 0, "angle_from_the_leaving_atom": 89}, {"atoms": "Si2–F3", "group": "F", "length_ang": 1.688, "bond_order": 0.52, "charge": -0.6, "hydrogen_bonds_accepted": 1, "angle_from_the_leaving_atom": 174}, {"atoms": "Si2–N4", "group": "NH(Si)", "length_ang": 1.724, "bond_order": 0.77, "charge": -1.2, "hydrogen_bonds_accepted": 0, "angle_from_the_leaving_atom": 79}, {"atoms": "Si2–O12", "group": "OH", "length_ang": 1.657, "bond_order": 0.71, "charge": -0.89, "hydrogen_bonds_accepted": 1, "angle_from_the_leaving_atom": 88}]}, {"point": "saddle 2", "what": "Between the two ends of its descents, H19 moves from O7 to N4.", "unstable_mode_per_cm": "830i", "that_mode_mostly_changes": ["O7–H19", "N4–H19"], "free_energy_at_25_C_kJ_per_mol": {"ωB97M-V": -34.9, "PBE0-D3(BJ)": -44.1, "r²SCAN-D4": -52.6, "LC-ωPBE-D3(BJ)": -42.0, "ωB97M-V in C-PCM": -32.6}, "energy_without_thermal_terms_by_ωB97M-V_kJ_per_mol": -100.7, "centre": "Si2", "centre's_charge": 1.95, "centre's_neighbours": [{"atoms": "Si2–N6", "group": "NH₂(Si), which leaves", "length_ang": 2.105, "bond_order": 0.35, "charge": -0.97, "hydrogen_bonds_accepted": 0}, {"atoms": "Si2–F1", "group": "F", "length_ang": 1.619, "bond_order": 0.62, "charge": -0.58, "hydrogen_bonds_accepted": 0, "angle_from_the_leaving_atom": 86}, {"atoms": "Si2–F3", "group": "F", "length_ang": 1.655, "bond_order": 0.57, "charge": -0.62, "hydrogen_bonds_accepted": 0, "angle_from_the_leaving_atom": 171}, {"atoms": "Si2–N4", "group": "NH₂(Si)", "length_ang": 1.81, "bond_order": 0.6, "charge": -1.08, "hydrogen_bonds_accepted": 0, "angle_from_the_leaving_atom": 78}, {"atoms": "Si2–O14", "group": "OH", "length_ang": 1.627, "bond_order": 0.79, "charge": -0.9, "hydrogen_bonds_accepted": 1, "angle_from_the_leaving_atom": 89}], "other_changing_bonds": [{"atoms": "N4–H19", "length_ang": 1.247, "bond_order": 0.45}, {"atoms": "O7–H19", "length_ang": 1.257, "bond_order": 0.37}]}, {"point": "intermediate 3", "what": "an adduct", "molecules": "Si₂H₇N₂OF₂⁺ + H₂PO₄⁻ + 2 H₂O", "free_energy_at_25_C_kJ_per_mol": {"ωB97M-V": -35.2, "PBE0-D3(BJ)": -39.2, "r²SCAN-D4": -47.8, "LC-ωPBE-D3(BJ)": -40.1, "ωB97M-V in C-PCM": -31.5}, "energy_without_thermal_terms_by_ωB97M-V_kJ_per_mol": -110.3, "centre": "Si2", "centre's_charge": 1.96, "centre's_neighbours": [{"atoms": "Si2–N6", "group": "NH₂(Si), which leaves", "length_ang": 2.112, "bond_order": 0.35, "charge": -0.97, "hydrogen_bonds_accepted": 0}, {"atoms": "Si2–F1", "group": "F", "length_ang": 1.647, "bond_order": 0.57, "charge": -0.61, "hydrogen_bonds_accepted": 0, "angle_from_the_leaving_atom": 170}, {"atoms": "Si2–F3", "group": "F", "length_ang": 1.616, "bond_order": 0.62, "charge": -0.58, "hydrogen_bonds_accepted": 0, "angle_from_the_leaving_atom": 85}, {"atoms": "Si2–N4", "group": "NH₂(Si)", "length_ang": 1.842, "bond_order": 0.56, "charge": -1.01, "hydrogen_bonds_accepted": 0, "angle_from_the_leaving_atom": 78}, {"atoms": "Si2–O14", "group": "OH", "length_ang": 1.617, "bond_order": 0.81, "charge": -0.88, "hydrogen_bonds_accepted": 1, "angle_from_the_leaving_atom": 93}]}, {"point": "saddle 3", "what": "Between the two ends of its descents, Si2–O11 forms.", "unstable_mode_per_cm": "79i", "that_mode_mostly_changes": ["Si2–O11"], "free_energy_at_25_C_kJ_per_mol": {"ωB97M-V": -20.7, "PBE0-D3(BJ)": -18.7, "r²SCAN-D4": -29.6, "LC-ωPBE-D3(BJ)": -23.7, "ωB97M-V in C-PCM": -16.7}, "energy_without_thermal_terms_by_ωB97M-V_kJ_per_mol": -105.3, "centre": "Si2", "centre's_charge": 1.93, "centre's_neighbours": [{"atoms": "Si2–N6", "group": "NH₂(Si), which leaves", "length_ang": 2.019, "bond_order": 0.41, "charge": -0.96, "hydrogen_bonds_accepted": 0}, {"atoms": "Si2–F1", "group": "F", "length_ang": 1.654, "bond_order": 0.57, "charge": -0.61, "hydrogen_bonds_accepted": 0, "angle_from_the_leaving_atom": 168}, {"atoms": "Si2–F3", "group": "F", "length_ang": 1.623, "bond_order": 0.6, "charge": -0.59, "hydrogen_bonds_accepted": 0, "angle_from_the_leaving_atom": 90}, {"atoms": "Si2–N4", "group": "NH₂(Si)", "length_ang": 1.891, "bond_order": 0.52, "charge": -0.97, "hydrogen_bonds_accepted": 0, "angle_from_the_leaving_atom": 79}, {"atoms": "Si2–O11", "group": "O(P)", "length_ang": 2.812, "bond_order": 0.07, "charge": -1.05, "hydrogen_bonds_accepted": 1, "angle_from_the_leaving_atom": 68}, {"atoms": "Si2–O14", "group": "OH", "length_ang": 1.64, "bond_order": 0.78, "charge": -0.87, "hydrogen_bonds_accepted": 1, "angle_from_the_leaving_atom": 94}]}, {"point": "intermediate 4", "what": "an adduct", "molecules": "Si₂H₉PN₂O₅F₂ + 2 H₂O", "free_energy_at_25_C_kJ_per_mol": {"ωB97M-V": -97.1, "PBE0-D3(BJ)": -93.5, "r²SCAN-D4": -102.5, "LC-ωPBE-D3(BJ)": -102.8, "ωB97M-V in C-PCM": -100.4}, "energy_without_thermal_terms_by_ωB97M-V_kJ_per_mol": -180.2, "centre": "Si2", "centre's_charge": 1.88, "centre's_neighbours": [{"atoms": "Si2–N6", "group": "NH₂(Si), which leaves", "length_ang": 2.003, "bond_order": 0.4, "charge": -0.96, "hydrogen_bonds_accepted": 0}, {"atoms": "Si2–F1", "group": "F", "length_ang": 1.682, "bond_order": 0.52, "charge": -0.63, "hydrogen_bonds_accepted": 0, "angle_from_the_leaving_atom": 88}, {"atoms": "Si2–F3", "group": "F", "length_ang": 1.692, "bond_order": 0.51, "charge": -0.6, "hydrogen_bonds_accepted": 1, "angle_from_the_leaving_atom": 169}, {"atoms": "Si2–N4", "group": "NH₂(Si)", "length_ang": 2.002, "bond_order": 0.42, "charge": -0.96, "hydrogen_bonds_accepted": 0, "angle_from_the_leaving_atom": 79}, {"atoms": "Si2–O11", "group": "O(P)", "length_ang": 1.758, "bond_order": 0.51, "charge": -0.99, "hydrogen_bonds_accepted": 0, "angle_from_the_leaving_atom": 85}, {"atoms": "Si2–O14", "group": "OH", "length_ang": 1.704, "bond_order": 0.64, "charge": -0.88, "hydrogen_bonds_accepted": 1, "angle_from_the_leaving_atom": 94}]}, {"point": "saddle 4", "what": "Between the two ends of its descents, Si2–N6 breaks.", "unstable_mode_per_cm": "68i", "that_mode_mostly_changes": ["Si2–N6"], "free_energy_at_25_C_kJ_per_mol": {"ωB97M-V": -85.1, "PBE0-D3(BJ)": -78.6, "r²SCAN-D4": -89.9, "LC-ωPBE-D3(BJ)": -87.3, "ωB97M-V in C-PCM": -88.4}, "energy_without_thermal_terms_by_ωB97M-V_kJ_per_mol": -159.8, "centre": "Si2", "centre's_charge": 1.94, "centre's_neighbours": [{"atoms": "Si2–N6", "group": "NH₂(Si), which leaves", "length_ang": 2.82, "bond_order": 0.08, "charge": -1.02, "hydrogen_bonds_accepted": 0}, {"atoms": "Si2–F1", "group": "F", "length_ang": 1.675, "bond_order": 0.54, "charge": -0.62, "hydrogen_bonds_accepted": 0, "angle_from_the_leaving_atom": 84}, {"atoms": "Si2–F3", "group": "F", "length_ang": 1.629, "bond_order": 0.59, "charge": -0.6, "hydrogen_bonds_accepted": 0, "angle_from_the_leaving_atom": 168}, {"atoms": "Si2–N4", "group": "NH₂(Si)", "length_ang": 1.893, "bond_order": 0.51, "charge": -0.96, "hydrogen_bonds_accepted": 0, "angle_from_the_leaving_atom": 69}, {"atoms": "Si2–O11", "group": "O(P)", "length_ang": 1.731, "bond_order": 0.53, "charge": -0.98, "hydrogen_bonds_accepted": 0, "angle_from_the_leaving_atom": 78}, {"atoms": "Si2–O14", "group": "OH", "length_ang": 1.683, "bond_order": 0.69, "charge": -0.87, "hydrogen_bonds_accepted": 1, "angle_from_the_leaving_atom": 85}]}, {"point": "the products' complex", "molecules": "Si₂H₇PN₂O₄F₂ + 3 H₂O", "free_energy_at_25_C_kJ_per_mol": {"ωB97M-V": -92.0, "PBE0-D3(BJ)": -94.5, "r²SCAN-D4": -100.4, "LC-ωPBE-D3(BJ)": -92.9, "ωB97M-V in C-PCM": -83.9}, "energy_without_thermal_terms_by_ωB97M-V_kJ_per_mol": -168.5, "centre": "Si2", "centre's_charge": 2.03, "centre's_neighbours": [{"atoms": "Si2–N6", "group": "NH₃(Si), which leaves", "length_ang": 3.976, "bond_order": 0, "charge": -0.8, "hydrogen_bonds_accepted": 0}, {"atoms": "Si2–F1", "group": "F", "length_ang": 1.597, "bond_order": 0.64, "charge": -0.57, "hydrogen_bonds_accepted": 0}, {"atoms": "Si2–F3", "group": "F", "length_ang": 1.599, "bond_order": 0.65, "charge": -0.57, "hydrogen_bonds_accepted": 0}, {"atoms": "Si2–N4", "group": "NH(Si)", "length_ang": 1.685, "bond_order": 0.8, "charge": -1.22, "hydrogen_bonds_accepted": 0}, {"atoms": "Si2–O7", "group": "O(P)", "length_ang": 1.609, "bond_order": 0.76, "charge": -0.99, "hydrogen_bonds_accepted": 0}], "imaginary_modes_counted_as_real_per_cm": ["26i"]}], "barrier": {"at_25_C_kJ_per_mol": {"ωB97M-V": 37.7, "PBE0-D3(BJ)": 40.3, "r²SCAN-D4": 36.8, "LC-ωPBE-D3(BJ)": 36.9, "ωB97M-V in C-PCM": 40.0}, "range_over_the_methods_kJ_per_mol": 3.5, "that_range_as_percent_of_ωB97M-V's_barrier": 9, "by_ωB97M-V_it_runs": "from intermediate 2 to saddle 3", "its_parts_by_ωB97M-V_kJ_per_mol": {"energy_in_a_vacuum": 51.0, "the_continuum": -24.8, "zero_point_energy": 6.9, "thermal_enthalpy": -3.9, "minus_T_times_entropy": 8.5}, "the_same_rise_by_the_structures'_B3LYP-D4_kJ_per_mol": 36.9}, "rates": [{"celsius": 25, "barrier_by_ωB97M-V_kJ_per_mol": 37.7, "log10_of_the_rate_per_second_with_1_mol_per_L_of_etchant": {"ωB97M-V": 6.2, "PBE0-D3(BJ)": 5.7, "r²SCAN-D4": 6.3, "LC-ωPBE-D3(BJ)": 6.3, "ωB97M-V in C-PCM": 5.8}}, {"celsius": 80, "barrier_by_ωB97M-V_kJ_per_mol": 44.9, "log10_of_the_rate_per_second_with_1_mol_per_L_of_etchant": {"ωB97M-V": 6.2, "PBE0-D3(BJ)": 6.7, "r²SCAN-D4": 7.1, "LC-ωPBE-D3(BJ)": 6.7, "ωB97M-V in C-PCM": 6.1}}, {"celsius": 160, "barrier_by_ωB97M-V_kJ_per_mol": 62.0, "log10_of_the_rate_per_second_with_1_mol_per_L_of_etchant": {"ωB97M-V": 5.5, "PBE0-D3(BJ)": 6.4, "r²SCAN-D4": 6.5, "LC-ωPBE-D3(BJ)": 6.2, "ωB97M-V in C-PCM": 5.7}}], "another_path": {"mechanism": "associative: the centre takes a new group, and the bond breaks afterwards", "points": ["the reactants' complex", {"point": "saddle 5", "what": "Between the two ends of its descents, Si2–O11 forms.", "unstable_mode_per_cm": "84i", "that_mode_mostly_changes": ["Si2–O11"], "free_energy_at_25_C_kJ_per_mol": {"ωB97M-V": 34.7, "PBE0-D3(BJ)": 32.9, "r²SCAN-D4": 26.8, "LC-ωPBE-D3(BJ)": 36.4, "ωB97M-V in C-PCM": 31.6}, "energy_without_thermal_terms_by_ωB97M-V_kJ_per_mol": -27.5, "centre": "Si2", "centre's_charge": 1.89, "centre's_neighbours": [{"atoms": "Si2–N6", "group": "NH(Si), which leaves", "length_ang": 1.735, "bond_order": 0.75, "charge": -1.21, "hydrogen_bonds_accepted": 0}, {"atoms": "Si2–F1", "group": "F", "length_ang": 1.613, "bond_order": 0.62, "charge": -0.57, "hydrogen_bonds_accepted": 0, "angle_from_the_leaving_atom": 107}, {"atoms": "Si2–F3", "group": "F", "length_ang": 1.623, "bond_order": 0.61, "charge": -0.57, "hydrogen_bonds_accepted": 0, "angle_from_the_leaving_atom": 105}, {"atoms": "Si2–N4", "group": "NH(Si)", "length_ang": 1.727, "bond_order": 0.77, "charge": -1.18, "hydrogen_bonds_accepted": 1, "angle_from_the_leaving_atom": 86}, {"atoms": "Si2–O11", "group": "O(P)", "length_ang": 2.289, "bond_order": 0.21, "charge": -0.98, "hydrogen_bonds_accepted": 1, "angle_from_the_leaving_atom": 168}]}, {"point": "intermediate 5", "what": "an adduct", "molecules": "Si₂H₆PN₂O₄F₂⁻ + H₃O⁺ + 2 H₂O", "free_energy_at_25_C_kJ_per_mol": {"ωB97M-V": 28.3, "PBE0-D3(BJ)": 17.7, "r²SCAN-D4": 13.0, "LC-ωPBE-D3(BJ)": 22.4, "ωB97M-V in C-PCM": 27.6}, "energy_without_thermal_terms_by_ωB97M-V_kJ_per_mol": -45.2, "centre": "Si2", "centre's_charge": 1.88, "centre's_neighbours": [{"atoms": "Si2–N6", "group": "NH(Si), which leaves", "length_ang": 1.755, "bond_order": 0.73, "charge": -1.18, "hydrogen_bonds_accepted": 1}, {"atoms": "Si2–F1", "group": "F", "length_ang": 1.644, "bond_order": 0.59, "charge": -0.6, "hydrogen_bonds_accepted": 0, "angle_from_the_leaving_atom": 128}, {"atoms": "Si2–F3", "group": "F", "length_ang": 1.743, "bond_order": 0.47, "charge": -0.61, "hydrogen_bonds_accepted": 1, "angle_from_the_leaving_atom": 91}, {"atoms": "Si2–N4", "group": "NH(Si)", "length_ang": 1.836, "bond_order": 0.6, "charge": -1.18, "hydrogen_bonds_accepted": 1, "angle_from_the_leaving_atom": 82}, {"atoms": "Si2–O11", "group": "O(P)", "length_ang": 1.709, "bond_order": 0.58, "charge": -0.96, "hydrogen_bonds_accepted": 0, "angle_from_the_leaving_atom": 123}]}, {"point": "saddle 6", "what": "Between the two ends of its descents, H23 moves from O12 to N4 and H24 moves from O13 to O12.", "unstable_mode_per_cm": "654i", "that_mode_mostly_changes": ["O13–H24", "O12–H24"], "free_energy_at_25_C_kJ_per_mol": {"ωB97M-V": 21.9, "PBE0-D3(BJ)": 9.5, "r²SCAN-D4": 2.5, "LC-ωPBE-D3(BJ)": 14.1, "ωB97M-V in C-PCM": 21.2}, "energy_without_thermal_terms_by_ωB97M-V_kJ_per_mol": -42.0, "note": "By ωB97M-V, with the thermal terms, it lies under a neighbouring minimum, and so is no barrier from that side.", "centre": "Si2", "centre's_charge": 1.88, "centre's_neighbours": [{"atoms": "Si2–N6", "group": "NH(Si), which leaves", "length_ang": 1.749, "bond_order": 0.74, "charge": -1.18, "hydrogen_bonds_accepted": 1}, {"atoms": "Si2–F1", "group": "F", "length_ang": 1.642, "bond_order": 0.59, "charge": -0.6, "hydrogen_bonds_accepted": 0, "angle_from_the_leaving_atom": 128}, {"atoms": "Si2–F3", "group": "F", "length_ang": 1.734, "bond_order": 0.48, "charge": -0.61, "hydrogen_bonds_accepted": 1, "angle_from_the_leaving_atom": 91}, {"atoms": "Si2–N4", "group": "NH(Si)", "length_ang": 1.858, "bond_order": 0.57, "charge": -1.16, "hydrogen_bonds_accepted": 1, "angle_from_the_leaving_atom": 82}, {"atoms": "Si2–O11", "group": "O(P)", "length_ang": 1.706, "bond_order": 0.59, "charge": -0.96, "hydrogen_bonds_accepted": 0, "angle_from_the_leaving_atom": 123}], "other_changing_bonds": [{"atoms": "N4–H23", "length_ang": 1.551, "bond_order": 0.23}, {"atoms": "O12–H23", "length_ang": 1.061, "bond_order": 0.61}, {"atoms": "O12–H24", "length_ang": 1.214, "bond_order": 0.42}, {"atoms": "O13–H24", "length_ang": 1.204, "bond_order": 0.42}]}, {"point": "intermediate 6", "what": "an adduct", "molecules": "Si₂H₇PN₂O₄F₂ + 3 H₂O", "free_energy_at_25_C_kJ_per_mol": {"ωB97M-V": -66.5, "PBE0-D3(BJ)": -70.4, "r²SCAN-D4": -74.2, "LC-ωPBE-D3(BJ)": -71.1, "ωB97M-V in C-PCM": -67.7}, "energy_without_thermal_terms_by_ωB97M-V_kJ_per_mol": -138.1, "note": "It's the same molecule as intermediate 7, but for its conformer and any protons away from the centre, with a like group named as the one that leaves. So no saddle need be crossed between them.", "centre": "Si2", "centre's_charge": 1.92, "centre's_neighbours": [{"atoms": "Si2–N6", "group": "NH(Si), which leaves", "length_ang": 1.717, "bond_order": 0.79, "charge": -1.19, "hydrogen_bonds_accepted": 0}, {"atoms": "Si2–F1", "group": "F", "length_ang": 1.678, "bond_order": 0.53, "charge": -0.6, "hydrogen_bonds_accepted": 1, "angle_from_the_leaving_atom": 96}, {"atoms": "Si2–F3", "group": "F", "length_ang": 1.626, "bond_order": 0.61, "charge": -0.59, "hydrogen_bonds_accepted": 0, "angle_from_the_leaving_atom": 125}, {"atoms": "Si2–N4", "group": "NH₂(Si)", "length_ang": 2.065, "bond_order": 0.38, "charge": -0.97, "hydrogen_bonds_accepted": 0, "angle_from_the_leaving_atom": 79}, {"atoms": "Si2–O11", "group": "O(P)", "length_ang": 1.667, "bond_order": 0.64, "charge": -0.98, "hydrogen_bonds_accepted": 0, "angle_from_the_leaving_atom": 122}]}, {"point": "intermediate 7", "what": "an adduct", "molecules": "Si₂H₇PN₂O₄F₂ + 3 H₂O", "free_energy_at_25_C_kJ_per_mol": {"ωB97M-V": -62.8, "PBE0-D3(BJ)": -66.8, "r²SCAN-D4": -70.1, "LC-ωPBE-D3(BJ)": -66.3, "ωB97M-V in C-PCM": -64.5}, "energy_without_thermal_terms_by_ωB97M-V_kJ_per_mol": -135.0, "note": "It's the same molecule as intermediate 6, but for its conformer and any protons away from the centre, with a like group named as the one that leaves. So no saddle need be crossed between them.", "centre": "Si2", "centre's_charge": 1.92, "centre's_neighbours": [{"atoms": "Si2–N6", "group": "NH₂(Si), which leaves", "length_ang": 2.053, "bond_order": 0.39, "charge": -0.97, "hydrogen_bonds_accepted": 0}, {"atoms": "Si2–F1", "group": "F", "length_ang": 1.627, "bond_order": 0.6, "charge": -0.59, "hydrogen_bonds_accepted": 0, "angle_from_the_leaving_atom": 88}, {"atoms": "Si2–F3", "group": "F", "length_ang": 1.678, "bond_order": 0.53, "charge": -0.6, "hydrogen_bonds_accepted": 1, "angle_from_the_leaving_atom": 174}, {"atoms": "Si2–N4", "group": "NH(Si)", "length_ang": 1.719, "bond_order": 0.79, "charge": -1.19, "hydrogen_bonds_accepted": 0, "angle_from_the_leaving_atom": 79}, {"atoms": "Si2–O10", "group": "O(P)", "length_ang": 1.668, "bond_order": 0.64, "charge": -0.98, "hydrogen_bonds_accepted": 0, "angle_from_the_leaving_atom": 92}]}, {"point": "saddle 7", "what": "Between the two ends of its descents, Si2–N6 breaks.", "unstable_mode_per_cm": "150i", "that_mode_mostly_changes": ["Si2–N6"], "free_energy_at_25_C_kJ_per_mol": {"ωB97M-V": -63.4, "PBE0-D3(BJ)": -63.9, "r²SCAN-D4": -69.4, "LC-ωPBE-D3(BJ)": -62.0, "ωB97M-V in C-PCM": -64.7}, "energy_without_thermal_terms_by_ωB97M-V_kJ_per_mol": -130.8, "note": "By ωB97M-V, with the thermal terms, it lies under a neighbouring minimum, and so is no barrier from that side.", "centre": "Si2", "centre's_charge": 1.96, "centre's_neighbours": [{"atoms": "Si2–N6", "group": "NH₂(Si), which leaves", "length_ang": 2.449, "bond_order": 0.2, "charge": -1.01, "hydrogen_bonds_accepted": 0}, {"atoms": "Si2–F1", "group": "F", "length_ang": 1.643, "bond_order": 0.57, "charge": -0.58, "hydrogen_bonds_accepted": 1, "angle_from_the_leaving_atom": 173}, {"atoms": "Si2–F3", "group": "F", "length_ang": 1.607, "bond_order": 0.63, "charge": -0.58, "hydrogen_bonds_accepted": 0, "angle_from_the_leaving_atom": 83}, {"atoms": "Si2–N4", "group": "NH(Si)", "length_ang": 1.691, "bond_order": 0.84, "charge": -1.2, "hydrogen_bonds_accepted": 0, "angle_from_the_leaving_atom": 73}, {"atoms": "Si2–O11", "group": "O(P)", "length_ang": 1.641, "bond_order": 0.67, "charge": -0.97, "hydrogen_bonds_accepted": 0, "angle_from_the_leaving_atom": 86}], "other_imaginary_modes_counted_as_real_per_cm": ["16i"]}, "the products' complex"], "barrier_at_25_C_kJ_per_mol": {"ωB97M-V": 34.7, "PBE0-D3(BJ)": 32.9, "r²SCAN-D4": 26.8, "LC-ωPBE-D3(BJ)": 36.4, "ωB97M-V in C-PCM": 31.6}}, "net_reaction": {"about": "That bond's reaction with the neutral reagent, between separate molecules in the continuum with no explicit water, each at 1 mol/L but for water, which is pure. The form of N[SiH2]N[Si](F)(F)OP(=O)(O)O that is used has NH₃(Si) and O(P) in place of the named form's NH₂(Si) and OH(P), since none was found that is clearly lower by ωB97M-V. Against eight measured equilibria, ωB97M-V's net reactions are 28 kJ/mol (109%) too favourable for the four in which HF replaces a borate's OH, and 6 (47%) off on average for the rest.", "smiles": "F[Si]1(F)N[SiH2]N1 + O=P(O)(O)O >> N[SiH2]N[Si](F)(F)OP(=O)(O)O", "free_energy_at_25_C_kJ_per_mol": {"ωB97M-V": -112.6, "PBE0-D3(BJ)": -115.4, "r²SCAN-D4": -121.5, "LC-ωPBE-D3(BJ)": -116.6, "CCSD(T)": -113.4, "ωB97M-V in C-PCM": -105.8}, "energy_without_thermal_terms_by_ωB97M-V_kJ_per_mol": -175.3}, "other_saddles_or_held_points": {"about": "These are the structures' own B3LYP-D4 energies, with no thermal terms, above the reactants' complex. None is on the paths above.", "list": [{"between": ["the reactants' complex", "intermediate 7"], "is_a_saddle": false, "energy_kJ_per_mol": 12.3, "changing_bonds_ang": ["Si–O 3.37"]}]}, "starts_in_the_search": 7776, "series": ["SiF₂ in a ring of NH and SiH₂, in which what changes is the ring's size", "SiF₂–NH in the ring SiF₂NH(SiH₂NH) with each etchant"], "structures_ang": {"the separate cluster": ["F 0.616 1.987 1.460", "Si 0.339 1.139 0.123", "F 0.647 2.247 -0.998", "N 1.138 -0.347 -0.027", "Si -0.368 -1.236 -0.133", "N -1.144 0.328 0.023", "H 2.111 -0.633 -0.057", "H -0.621 -2.175 0.982", "H -0.601 -1.925 -1.422", "H -2.117 0.614 0.051"], "the reactants' complex": ["F -0.250 -3.032 1.328", "Si -1.170 -1.734 1.165", "F -1.711 -1.910 -0.337", "N -2.349 -1.420 2.332", "Si -1.575 0.069 2.835", "N -0.406 -0.241 1.533", "O 1.492 1.984 -2.094", "P 0.490 0.817 -1.799", "O -0.311 0.767 -3.143", "O -0.521 1.337 -0.698", "O 1.125 -0.467 -1.390", "O 2.571 -0.123 0.902", "O -2.237 -0.979 -3.091", "O 3.186 2.311 -0.168", "H -3.248 -1.835 2.559", "H -2.392 1.283 2.636", "H -0.971 0.059 4.183", "H 0.610 -0.126 1.615", "H 2.165 2.159 -1.343", "H -1.060 0.080 -3.158", "H -0.522 0.794 0.153", "H 3.258 -0.784 1.069", "H 2.130 -0.394 0.060", "H -2.182 -1.387 -2.209", "H -2.103 -1.710 -3.715", "H 3.061 1.465 0.335", "H 2.920 3.017 0.442"], "held point 1": ["F 0.618 1.427 -1.914", "Si 1.969 0.896 -1.251", "F 3.044 1.973 -1.742", "N 2.318 -0.744 -1.543", "Si 2.631 -1.066 0.156", "N 1.962 0.556 0.433", "O -1.993 0.160 -0.722", "P -1.804 0.809 0.695", "O -3.036 0.402 1.573", "O -0.585 0.081 1.384", "O -1.679 2.286 0.621", "O -3.661 -2.125 1.587", "O 0.777 3.587 0.388", "O -0.590 -1.857 -1.529", "H 2.607 -1.245 -2.380", "H 1.814 -2.152 0.730", "H 4.051 -1.210 0.533", "H 2.243 1.203 1.170", "H -1.429 -0.648 -0.973", "H -3.272 -0.584 1.572", "H 0.327 0.297 1.020", "H -3.731 -2.475 0.684", "H -2.960 -2.653 2.003", "H -0.090 3.125 0.446", "H 0.694 4.161 -0.388", "H -0.574 -2.603 -0.909", "H 0.347 -1.600 -1.643"], "intermediate 1": ["F 1.082 0.742 -2.161", "Si 2.117 1.075 -0.924", "F 3.113 2.256 -1.450", "N 3.181 -0.327 -1.030", "Si 3.042 -0.782 0.613", "N 1.843 0.510 0.728", "O -2.623 -0.286 -0.532", "P -1.810 0.384 0.630", "O -2.782 0.352 1.851", "O -0.601 -0.575 0.925", "O -1.372 1.786 0.362", "O -3.901 -1.890 2.496", "O 0.929 2.546 -0.480", "O -1.204 -0.829 -2.629", "H 3.659 -0.736 -1.826", "H 2.489 -2.131 0.887", "H 4.217 -0.574 1.495", "H 1.751 1.153 1.515", "H -2.076 -0.517 -1.361", "H -3.208 -0.544 2.081", "H 0.336 -0.160 0.858", "H -4.430 -2.253 1.766", "H -3.242 -2.577 2.690", "H 0.003 2.274 -0.152", "H 0.806 3.219 -1.170", "H -0.959 -1.767 -2.666", "H -0.362 -0.350 -2.513"], "saddle 1": ["F -0.181 0.798 -1.758", "Si 1.204 1.199 -1.005", "F 2.061 2.236 -1.922", "N 2.149 -0.281 -1.308", "Si 2.620 -0.546 0.325", "N 1.427 0.723 0.723", "O -2.954 -0.028 0.487", "P -1.976 0.706 1.466", "O -2.752 0.808 2.853", "O -0.726 -0.173 1.652", "O -1.689 2.116 1.049", "O -2.240 -2.209 -0.614", "O 0.332 2.747 -0.336", "O 0.156 -2.328 -1.862", "H 2.646 -0.518 -2.164", "H 2.266 -1.858 0.906", "H 3.996 -0.168 0.718", "H 1.652 1.455 1.403", "H -1.337 -2.230 -1.034", "H -3.099 -0.034 3.196", "H 0.286 0.232 1.225", "H -2.234 -2.925 0.041", "H -2.621 -0.902 0.053", "H -0.508 2.547 0.233", "H 0.091 3.425 -0.991", "H 0.610 -3.164 -1.676", "H 0.821 -1.628 -1.657"], "intermediate 2": ["F 2.470 -1.096 2.237", "Si 1.194 -0.601 1.357", "F 0.746 -2.176 0.947", "N -0.291 -0.198 2.136", "Si -0.089 1.427 2.632", "N 1.577 1.337 1.973", "O -2.023 2.159 -2.560", "P -1.149 0.963 -2.013", "O -2.017 0.274 -0.909", "O 0.056 1.684 -1.300", "O -0.752 0.063 -3.123", "O 1.581 -0.133 -0.185", "O -1.654 -2.228 -0.446", "O 1.251 -1.691 -2.325", "H -1.094 -0.816 2.209", "H -0.088 1.682 4.087", "H -0.890 2.445 1.923", "H 1.806 1.982 1.210", "H -2.335 2.802 -1.898", "H -1.854 -0.725 -0.748", "H -1.563 -2.731 -1.271", "H 0.705 1.048 -0.860", "H 1.501 -0.818 -0.909", "H 2.337 1.409 2.656", "H -0.802 -2.345 0.022", "H 0.866 -2.561 -2.141", "H 0.512 -1.156 -2.698"], "saddle 2": ["F -3.291 -1.281 0.549", "Si -1.821 -0.601 0.588", "F -1.950 -0.119 2.166", "N -1.690 1.090 -0.046", "Si -1.915 0.817 -1.787", "N -1.779 -0.932 -1.490", "O 0.532 1.983 0.677", "P 1.882 1.433 0.223", "O 2.699 2.753 -0.166", "O 2.622 0.593 1.215", "O 1.694 0.684 -1.158", "O 1.222 -1.202 2.671", "O 1.546 -1.903 -1.061", "O -0.497 -1.535 0.728", "H -2.294 1.773 0.427", "H -3.268 1.182 -2.230", "H -0.827 1.365 -2.606", "H -2.555 -1.513 -1.826", "H -0.563 1.521 0.269", "H -0.916 -1.376 -1.821", "H 0.891 -0.766 3.471", "H 1.765 -0.515 2.201", "H 1.697 -0.330 -1.116", "H 0.820 -1.942 -0.396", "H 2.309 -2.329 -0.642", "H 0.062 -1.437 1.561", "H 3.628 2.590 -0.401"], "intermediate 3": ["F 1.496 -1.136 2.388", "Si -0.005 -1.004 1.724", "F -0.762 -1.711 2.965", "N 0.001 0.834 1.841", "Si -1.761 1.161 1.654", "N -1.945 -0.499 1.058", "O 1.298 1.789 -0.239", "P 0.643 1.449 -1.559", "O 0.482 2.761 -2.470", "O 1.633 0.562 -2.433", "O -0.725 0.837 -1.465", "O -0.941 -1.784 -1.909", "O 2.686 -1.419 -1.057", "O 0.347 -1.818 0.371", "H 0.476 1.190 2.682", "H -2.377 1.306 2.979", "H -2.049 2.231 0.697", "H -2.685 -1.071 1.478", "H 0.572 1.247 1.000", "H -2.056 -0.555 0.040", "H 2.071 -0.187 -1.916", "H -1.875 -2.034 -1.976", "H -0.924 -0.789 -1.908", "H 1.941 -1.629 -0.447", "H 3.409 -1.121 -0.484", "H -0.252 -1.886 -0.432", "H 1.301 3.275 -2.581"], "saddle 3": ["F 1.552 -0.813 1.895", "Si -0.055 -0.870 1.506", "F -0.570 -1.518 2.901", "N -0.166 0.984 1.859", "Si -1.892 1.219 1.425", "N -1.970 -0.509 0.981", "O 1.485 2.193 0.012", "P 0.929 1.504 -1.207", "O 0.537 2.579 -2.335", "O 2.030 0.722 -2.032", "O -0.242 0.603 -0.882", "O -1.026 -1.659 -2.067", "O 2.498 -1.696 -1.149", "O 0.173 -2.001 0.341", "H 0.083 1.184 2.838", "H -2.667 1.448 2.654", "H -2.146 2.177 0.350", "H -2.627 -1.078 1.529", "H 0.522 1.528 1.265", "H -2.180 -0.692 -0.006", "H 2.232 -0.206 -1.681", "H -0.711 -0.741 -1.864", "H -0.407 -2.006 -2.728", "H 1.745 -1.880 -0.541", "H 3.292 -1.735 -0.594", "H -0.394 -2.032 -0.470", "H -0.025 3.298 -2.001"], "intermediate 4": ["F -1.986 -1.798 0.924", "Si -0.673 -0.861 0.448", "F -0.282 -0.446 2.042", "N -1.953 0.677 0.374", "Si -2.347 0.466 -1.345", "N -1.346 -1.011 -1.433", "O 2.976 0.419 -0.729", "P 1.807 0.999 0.137", "O 2.153 0.579 1.635", "O 1.721 2.471 -0.040", "O 0.507 0.250 -0.236", "O -0.769 3.276 0.836", "O 2.826 -2.153 -0.804", "O 0.391 -2.185 0.307", "H -2.738 0.541 1.019", "H -3.770 0.169 -1.564", "H -1.790 1.544 -2.172", "H -1.862 -1.885 -1.586", "H -1.518 1.594 0.612", "H -0.579 -0.995 -2.112", "H 2.994 -0.606 -0.767", "H 0.154 3.080 0.545", "H 1.931 -2.256 -0.379", "H 3.451 -2.585 -0.201", "H -0.690 3.511 1.773", "H 0.022 -3.031 0.598", "H 1.369 0.236 2.118"], "saddle 4": ["F -1.982 -1.769 1.166", "Si -0.677 -0.744 0.938", "F -0.523 -0.230 2.477", "N -1.935 0.518 0.300", "Si -2.039 0.322 -1.508", "N -1.203 -1.135 -1.804", "O 2.759 0.428 -0.841", "P 1.858 0.991 0.303", "O 2.564 0.440 1.622", "O 1.757 2.472 0.272", "O 0.481 0.300 0.187", "O -0.895 3.160 0.790", "O 2.256 -2.067 -1.192", "O 0.374 -2.047 0.763", "H -2.846 0.378 0.753", "H -3.473 0.218 -1.831", "H -1.374 1.497 -2.093", "H -1.701 -2.002 -1.999", "H -1.615 1.482 0.548", "H -0.266 -1.146 -2.201", "H 2.629 -0.575 -1.022", "H 0.064 2.996 0.636", "H 1.572 -2.169 -0.479", "H 2.992 -2.642 -0.932", "H -0.954 3.445 1.714", "H -0.016 -2.907 0.978", "H 2.196 0.783 2.455"], "the products' complex": ["F -1.584 -2.718 -0.016", "Si -1.600 -1.356 -0.850", "F -2.520 -1.667 -2.120", "N -0.017 -0.980 -1.292", "Si 1.480 -1.708 -0.898", "N 2.051 -0.962 0.675", "O -2.371 -0.229 0.001", "P -2.245 1.261 0.657", "O -0.897 1.159 1.515", "O -2.068 2.233 -0.472", "O -3.391 1.405 1.593", "O 0.063 1.837 -2.047", "O 0.088 -1.204 2.663", "O 1.386 1.771 0.297", "H -0.538 -1.936 2.553", "H 2.522 -1.362 -1.877", "H 1.345 -3.145 -0.619", "H 1.385 -1.170 1.465", "H 0.072 -0.054 -1.749", "H -0.050 1.426 1.045", "H -0.779 2.070 -1.569", "H 0.113 2.408 -2.827", "H 2.990 -1.267 0.964", "H 1.079 1.929 -0.632", "H 1.824 2.585 0.586", "H 2.057 0.079 0.594", "H -0.396 -0.405 2.362"], "saddle 5": ["F 0.584 0.948 1.993", "Si -0.520 1.330 0.881", "F 0.286 2.144 -0.268", "N -1.933 0.388 0.571", "Si -2.999 1.516 1.401", "N -1.589 2.491 1.601", "O 0.342 -0.171 -2.705", "P 1.237 -0.468 -1.470", "O 2.432 0.580 -1.489", "O 1.933 -1.815 -1.785", "O 0.492 -0.435 -0.168", "O 3.206 -2.938 0.092", "O 1.221 -2.260 1.789", "O -2.099 0.384 -2.282", "H -1.977 -0.627 0.530", "H -3.619 0.967 2.631", "H -4.067 2.087 0.546", "H -1.452 3.453 1.889", "H -0.655 0.062 -2.539", "H 2.171 1.472 -1.197", "H 2.500 -2.254 -1.030", "H 2.587 -2.740 0.845", "H 4.037 -2.487 0.309", "H 0.908 -1.568 1.162", "H 1.453 -1.781 2.599", "H -2.157 0.453 -1.294", "H -2.322 1.268 -2.615"], "intermediate 5": ["F -2.683 -1.575 0.201", "Si -1.409 -0.665 -0.300", "F -2.521 0.654 -0.552", "N -0.199 -2.045 -0.257", "Si 0.087 -1.985 -1.966", "N -0.785 -0.478 -1.930", "O 0.498 2.074 2.136", "P -0.819 1.430 1.912", "O -1.860 2.398 1.230", "O -1.406 1.027 3.324", "O -0.745 0.146 1.051", "O 2.094 -1.296 1.019", "O 2.347 1.164 0.555", "O 1.292 1.514 -1.760", "H -0.397 -2.904 0.254", "H -0.533 -3.061 -2.779", "H 1.510 -1.860 -2.368", "H -1.239 0.039 -2.678", "H 1.686 1.578 1.201", "H -2.333 1.953 0.480", "H -2.295 0.629 3.314", "H 2.803 -1.846 0.653", "H 1.244 -1.585 0.544", "H 2.292 0.132 0.729", "H 1.952 1.324 -0.381", "H 0.554 0.855 -1.825", "H 0.863 2.383 -1.809"], "saddle 6": ["F -2.583 -1.707 0.325", "Si -1.402 -0.712 -0.233", "F -2.593 0.535 -0.416", "N -0.098 -2.037 -0.243", "Si 0.095 -1.950 -1.974", "N -0.870 -0.508 -1.887", "O 0.545 2.002 2.263", "P -0.774 1.454 1.876", "O -1.601 2.481 1.008", "O -1.596 1.155 3.196", "O -0.697 0.129 1.073", "O 2.097 -1.286 0.959", "O 2.410 1.079 0.573", "O 1.160 1.605 -1.705", "H -0.295 -2.925 0.221", "H -0.490 -3.074 -2.745", "H 1.488 -1.733 -2.432", "H -1.358 0.014 -2.611", "H 1.812 1.499 1.250", "H -2.193 2.021 0.365", "H -2.489 0.786 3.065", "H 2.825 -1.801 0.576", "H 1.207 -1.593 0.468", "H 2.280 -0.106 0.745", "H 1.979 1.294 -0.310", "H 0.449 0.927 -1.782", "H 0.692 2.450 -1.625"], "intermediate 6": ["F 0.396 2.147 -0.767", "Si 1.342 1.134 0.179", "F 2.041 2.390 0.938", "N 2.659 -0.096 1.186", "Si 3.116 -0.844 -0.376", "N 2.043 0.265 -1.126", "O -0.548 -1.853 0.630", "P -0.461 -0.762 1.750", "O 0.425 -1.208 2.849", "O -1.892 -0.413 2.266", "O 0.032 0.555 1.033", "O -3.605 0.492 0.598", "O -1.376 -1.275 -1.721", "O -2.111 1.343 -1.523", "H 3.401 0.431 1.658", "H 4.552 -0.670 -0.673", "H 2.732 -2.269 -0.423", "H 1.808 0.403 -2.105", "H -0.899 -1.589 -0.300", "H 2.225 -0.696 1.901", "H -2.575 -0.067 1.578", "H -4.163 -0.223 0.254", "H -1.264 1.774 -1.284", "H -0.627 -1.345 -2.333", "H -1.653 -0.326 -1.754", "H -3.115 0.841 -0.187", "H -2.484 1.862 -2.252"], "intermediate 7": ["F -1.178 1.232 -2.734", "Si -1.043 0.353 -1.372", "F 0.032 -0.717 -2.089", "N -2.170 -0.843 -0.868", "Si -3.454 0.054 -0.168", "N -2.514 1.529 -0.553", "O -0.747 2.408 1.578", "P 0.342 1.528 1.098", "O 1.718 2.267 1.045", "O 0.123 0.994 -0.367", "O 0.474 0.253 2.005", "O 2.279 -1.451 1.239", "O 1.261 -2.841 -0.814", "O 3.688 0.745 0.405", "H -2.052 -1.845 -0.998", "H -3.649 -0.103 1.287", "H -4.746 0.025 -0.883", "H -2.937 2.185 -1.216", "H -2.176 2.079 0.253", "H 2.524 1.697 0.760", "H 0.783 -2.146 -1.310", "H 2.641 -2.047 1.914", "H 1.171 -0.435 1.732", "H 1.916 -2.030 0.511", "H 0.575 -3.472 -0.545", "H 3.838 0.712 -0.553", "H 3.299 -0.132 0.643"], "saddle 7": ["F 2.749 1.113 0.007", "Si 1.238 1.161 0.652", "F 1.264 2.681 1.172", "N 1.319 -0.120 1.753", "Si -0.105 -0.190 2.728", "N -0.898 1.091 1.848", "O 0.169 -1.266 -1.458", "P -0.174 0.197 -1.887", "O 0.725 0.507 -3.122", "O -1.606 0.457 -2.171", "O 0.339 1.131 -0.721", "O -3.083 -0.126 0.066", "O -1.644 -2.428 -0.075", "O 3.264 0.448 -2.693", "H 2.160 -0.691 1.831", "H -0.812 -1.487 2.646", "H 0.126 0.170 4.145", "H -1.129 1.949 2.351", "H -0.529 -1.750 -0.874", "H 1.737 0.455 -2.980", "H -2.704 0.167 -0.797", "H -4.046 -0.097 -0.039", "H -2.269 -1.676 0.093", "H -1.697 0.828 1.259", "H -1.346 -2.721 0.800", "H 3.311 0.636 -1.737", "H 3.642 -0.440 -2.796"]}, "run_times": ["search by a learned potential (OrbMol-v2) plus a model of solvation (27 atoms): 738 s on 32 vCPUs (AMD EPYC).", "convergence of saddles, with the descents to their ends, by B3LYP-D4 in C-PCM water, in PySCF, 10 runs (27 atoms): 339 to 905 s each on 16 vCPUs (AMD EPYC, Intel Xeon).", "relaxation of the lowest candidates by B3LYP-D4 in C-PCM water, in PySCF, 12 runs (27 atoms): 38 to 753 s each on 16 vCPUs (AMD EPYC, Intel Xeon).", "vibrations by B3LYP-D4 in C-PCM water, in PySCF, 17 runs (27 atoms): 579 to 1,201 s each on 32 vCPUs (AMD EPYC, Intel Xeon).", "def2-TZVPD single points in PySCF, in four functionals in SMD water, and in ωB97M-V also in C-PCM and a vacuum, 19 runs (27 atoms): 529 to 900 s each on 8 vCPUs (AMD EPYC, Intel Xeon).", "search by a learned potential (OrbMol-v2) plus a model of solvation, 2 runs (8 to 10 atoms): 161 to 167 s each on 4 vCPUs (AMD EPYC).", "relaxation of the lowest candidates by B3LYP-D4 in C-PCM water, in PySCF, 4 runs (8 to 17 atoms): 16 to 276 s each on 4 vCPUs (AMD EPYC, Intel Xeon).", "vibrations by B3LYP-D4 in C-PCM water, in PySCF, 2 runs (8 to 10 atoms): 79 to 155 s each on 4 vCPUs (AMD EPYC).", "search by a learned potential (OrbMol-v2) plus a model of solvation, 5 runs (17 to 18 atoms): 93 to 428 s each on 16 vCPUs (AMD EPYC, Intel Xeon).", "vibrations by B3LYP-D4 in C-PCM water, in PySCF, 4 runs (17 to 18 atoms): 212 to 425 s each on 16 vCPUs (AMD EPYC, Intel Xeon).", "def2-TZVPD single points in PySCF, in four functionals in SMD water, and in ωB97M-V also in C-PCM and a vacuum, 6 runs (8 to 18 atoms): 90 to 436 s each on 4 vCPUs (AMD EPYC, Intel Xeon).", "relaxation of the lowest candidates by B3LYP-D4 in C-PCM water, in PySCF, 5 runs (18 atoms): 56 to 424 s each on 8 vCPUs (AMD EPYC, Intel Xeon)."]}